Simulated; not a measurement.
{"formula": "Nb2BN", "space_group": "Cmcm", "property": "optical response and colour of a metal", "method": {"name": "r²SCAN", "program": "dft", "known_error": "In our tests on 21 metals, its reflectance near 633 nm missed the measured one by 4 percentage points in the median, but by 19 to 28 in copper, TiN and AuAl₂, and in an earlier test by 38 in VN."}, "notes": ["The spectrum is that of independent particles, without local fields or spin–orbit coupling. The free electrons' damping isn't calculated, but taken as 0.1 eV. The transitions between bands are smeared by 0.1 eV, and their lifetimes, which would smooth peaks and dips, are left out.", "A reflectance is a flat surface's at normal incidence, and the colour is that of its mirror reflection in daylight. They and ε are means over polarisations. The film is free-standing and has that mean ε, and the sunlight is AM1.5G. The sphere is far smaller than the wavelength, and a value for a range is a mean over photon energy. The dip is the lowest clear local minimum from 390 to 750 nm, and its place is only rough.", "The lowest plasmon is taken as the first energy at which ε₁ rises through zero with an ε₂ under 2, or under 5 if that zero is sharp. The strongest peak of energy loss can lie far higher. Over 8 eV ε₁ often grazes zero, so the plasmon can be many eV wide, and another zero could have counted. Its energy hasn't been tested against measurement."], "values": {"unscreened_plasma_energy_of_free_electrons_eV": 4.8, "least_unscreened_plasma_energy_over_polarisations_eV": 3.12, "polarisation_of_plasmon_and_onset": "along a", "lowest_plasmon_eV": 23.61, "interband_onset_eV": null, "reflectance_percent": {"450 nm": 47, "550 nm": 47, "633 nm": 50, "650 nm": 50}, "permittivity_at_633_nm": {"ε1": 4.9, "ε2": 18}, "dip_in_reflectance": {"wavelength_nm": 490, "reflectance_percent": 45}, "interband_ε2": {"0.5 eV": 48, "0.75 eV": 25, "1 eV": 22, "1.25 eV": 21, "1.5 eV": 23, "2 eV": 18, "3 eV": 18, "5 eV": 9.2}, "colour_CIELAB": {"L*": 74, "a*": 3, "b*": 1, "C*": 3}, "sunlight_absorbed_by_an_opaque_piece_percent": 44, "daylight_through_a_10_nm_film_percent": 25, "width_of_hyperbolic_range_eV": 0.0, "absorption_of_a_small_sphere_in_water_um2_per_um3": {"400 to 700 nm": 12, "700 to 1350 nm": 5.7}, "mean_interband_ε2_from_800_to_2500_nm": 25}, "structure": {"cell": {"a": 3.166, "b": 17.91, "c": 3.115}, "sites": [["Nb", "4c", 0, 0.073, 0.25], ["Nb", "4c", 0, 0.3187, 0.25], ["B", "4c", 0, 0.4728, 0.25], ["N", "4c", 0, 0.1944, 0.25]], "relaxed_in": "r²SCAN", "starting_structure": "a calculated one from the Open Quantum Materials Database"}, "ground_state": {"method": "r²SCAN", "program": "dft", "energy_above_hull_meV_per_atom": 33, "magnetic_order": "none"}, "notes_on_the_results": {"notes": ["The free electrons' plasma energy is 4.80 eV (5.8 along a, 3.1 along b and 5.0 along c). The plasmon is given for light polarised along a, where the crystal conducts best. That polarisation's ε₁ first rises through zero at 2.03 eV, but with an ε₂ of 13 that is too damped to count as a plasmon. The lowest zero that is sharp, or has little loss, is the plasmon at 23.61 eV.", "For light polarised along a, the ε₂ of the transitions between bands is already over 1 at 0.3 eV, the lowest energy that is looked at, so no onset is given. A clear window, in which it stays under 1 just above the plasmon, is looked for only where the plasmon lies under 5 eV.", "At 633 nm, by axis, ε is −0.54 + 14i along a, 14 + 21i along b and 0.72 + 19i along c. Depending on the polarisation, it reflects 49% along a, 49% along b and 52% along c, a contrast of 3 points.", "The absorption of a small sphere of it in water has no strong, clear peak between 0.5 and 5 eV, but rises to 46 μm² per μm³ by 5 eV. The sphere's plasmon needs ε₁ near −3.5 and a small ε₂.", "From 0.66 eV to 2.02 eV, ε₁ is negative for one polarisation and positive for another, and that is the widest of several such stretches. But to count as hyperbolic it has to be larger in size than ε₂ in both, and no such range is 0.05 eV wide. Within that stretch it comes nearest at 1.28 eV, where ε is −8.9 + 17i along a, 12 + 25i along b and 3.7 + 25i along c."]}, "run_times": {"this_property": ["r²SCAN single point with independent-particle optics (8 atoms, 720 k-points, 50 empty bands): 46 min on 4 vCPUs (AMD EPYC)."]}}